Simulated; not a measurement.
{"formula": "FeSO4·H2O", "space_group": "C2/c", "property": "the elastic constants, and the bulk, shear and Young's moduli", "method": {"name": "small strains, starting from the crystal as relaxed in PBE", "program": "our DFT code", "run_in": "PBE", "as_run": ["Our DFT code strained the relaxed crystal, in PBE."], "by_quantity": ["bulk modulus: PBE, Hill's mean"], "in_general": "The cell is strained slightly along each independent direction, its atoms are relaxed, and the elastic constants are read from the stresses, in the ground state's own method and magnetic order. The moduli are Hill's means for a dense polycrystal at 0 K. They say how a perfect crystal gives at first, and nothing of when it yields or breaks. Our DFT code, VASP or ABINIT gives the forces and stresses, and our own scripts fit the constants to them. Outside our DFT code they also relax the atoms, and they correct VASP's stress for its cutoff."}, "notes": ["Our DFT code strained the relaxed crystal, in PBE."], "structure": {"cell": {"a": 6.963, "b": 7.864, "c": 7.747, "beta": 115}, "sites": [["Fe", "4c", 0.25, 0.25, 0], ["H", "8f", 0.089, 0.0376, 0.709], ["S", "4e", 0, 0.4176, 0.25], ["O", "4e", 0, 0.8886, 0.25], ["O", "8f", 0.0193, 0.3106, 0.1007], ["O", "8f", 0.194, 0.4696, 0.8378]], "relaxed_in": "PBE", "starting_structure": "a measured one from the Crystallography Open Database"}, "values": {"bulk_modulus_in_GPa": 45, "shear_modulus_in_GPa": 24, "Young's_modulus_in_GPa": 61}, "notes_on_the_results": {"notes": ["Elastic constants in GPa (atoms relaxed under strains of about 1%, x along a and y in the plane of a and b): C₁₁ = 107, C₁₂ = 51.9, C₁₃ = 26.4, C₂₂ = 66.0, C₂₃ = 22.7, C₃₃ = 62.4, C₄₄ = 22.4, C₅₅ = 29.2, C₆₆ = 29.4, C₁₅ = −18.4, C₂₅ = −6.2, C₃₅ = −4.7, C₄₆ = 1.7.", "A polycrystal, by Hill's mean: bulk modulus 45.1 GPa, shear modulus 23.7 GPa, Young's modulus 60.6 GPa, Poisson's ratio 0.28."]}, "run_times": {"this_calculation": ["Our DFT code, PBE relaxation in a fixed cell for the elastic constants, 9 runs (36 atoms, 144 k-points, spin-polarised): from 42 s (5 steps) to 4.2 min (6 steps) on 16 vCPUs, summing to 16 min.", "Our DFT code, PBE single point for the elastic constants (36 atoms, 144 k-points, spin-polarised): 21 s on 16 vCPUs (Intel Xeon).", "Together these used 4.3 vCPU-hours."]}}